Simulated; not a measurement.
{"formula": "EuOsIrSi2", "space_group": "I-4m2", "property": "Bader charges", "method": {"name": "r²SCAN, with Bader's analysis of the density", "program": "our DFT code", "known_error": "In our tests on over 100 crystals, our DFT code's and VASP's mean charges of an element differed by 0.01 e in the median, and by about 0.3 e at most, in perchlorates, where our DFT code's match a calculation with all the electrons."}, "notes": ["A Bader charge is not an oxidation state: in a salt it's usually smaller, and in an alloy it also counts how the atoms share the space.", "Our own script averages the atoms' charges, and gives any maximum of the density on a bond between two like atoms of a non-metal or metalloid to those atoms.", "Electrons between the atoms, as in an electride, count as an atom's unless the density has a maximum there.", "The values leave out spin–orbit coupling.", "The remaining notes are on the crystal's structure and ground state.", "r²SCAN puts Eu's filled 4f levels too high, which narrows the gap of a compound of divalent Eu or closes it, and its volume can be 5% too small. It also binds trivalent Eu too weakly, by about 0.6 eV for each Eu atom beyond its usual error, in our test against measurement.", "r²SCAN can choose the wrong magnetic order in a metal."], "structure": {"cell": {"a": 4.158, "c": 9.99}, "sites": [["Eu", "2a", 0, 0, 0], ["Os", "2c", 0, 0.5, 0.25], ["Ir", "2d", 0, 0.5, 0.75], ["Si", "4e", 0, 0, 0.3677]], "relaxed_in": "r²SCAN", "starting_structure": "a guess, made by putting other elements into another crystal's structure, and relaxing or resizing it with learned potentials"}, "values": {"mean_charges_e": {"Eu": 1.44, "Os": -1.39, "Ir": -1.59, "Si": 0.77}, "mean_basin_volumes_Å3": {"Eu": 17.4, "Os": 21.7, "Ir": 22.0, "Si": 12.6}}, "ground_state": {"method": "r²SCAN", "program": "our DFT code", "energy_above_hull_meV_per_atom": 0, "magnetic_order": "ferromagnetic"}, "run_times": {"this_property": ["Our DFT code, r²SCAN single point with Bader charges (5 atoms, 1,152 k-points, spin-polarised): 72 s on 4 vCPUs (Intel Xeon)."]}}